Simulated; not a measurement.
{"formula": "Cs2TeCl4F2", "space_group": "I4/mmm", "property": "electric field gradients and quadrupole couplings", "method": {"name": "r²SCAN+rVV10", "program": "dft", "known_error": "In our tests on 74 crystals, 83 quadrupole couplings of various elements lay typically 10% from the measured ones, and within 25% four times in five, though small ones can be far off."}, "notes": ["The gradients are for atoms at rest. Vzz is the tensor's principal value of largest size. A coupling is the size of eQVzz/h, for the isotope's tabulated quadrupole moment Q (Stone, IAEA, INDC(NDS)-0833, 2021).", "Spin–orbit coupling is left out, which can move the gradients at and beside Te. In our tests it moved some heavy elements' by next to nothing, and Bi's in Bi₂Se₃ by over half.", "The remaining notes are on the crystal's structure and ground state.", "The gap of a halide in r²SCAN+rVV10 is typically 25 to 35% too narrow, by our tests.", "With spin–orbit coupling a gap in r²SCAN+rVV10 is usually too narrow, so it needn't be nearer the real one than the gap without."], "structure": {"cell": {"a": 7.182, "c": 10.09}, "sites": [["Cs", "4d", 0, 0.5, 0.25], ["Te", "2a", 0, 0, 0], ["Cl", "8h", 0.2529, 0.2529, 0], ["F", "4e", 0, 0, 0.2032]], "relaxed_in": "r²SCAN+rVV10", "starting_structure": "a calculated one, made by putting other elements into a structure from the Materials Project or the Crystallography Open Database and relaxing it with the learned potential PET-OMat"}, "values": {"sites": {"Cs": {"Vzz_1e21_V_per_m2": -3.22, "asymmetry": 0.0, "isotope": "133Cs", "quadrupole_coupling_size_MHz": 0.267, "highest_NQR_line_MHz": 0.057}, "Te": {"Vzz_1e21_V_per_m2": 11.3, "asymmetry": 0.0}, "Cl": {"Vzz_1e21_V_per_m2": 14.0, "asymmetry": 0.09, "Vzz_axis": "at right angles to c (towards a neighbouring Te)", "isotope": "35Cl", "quadrupole_coupling_size_MHz": 27.7, "highest_NQR_line_MHz": 13.9}, "F": {"Vzz_1e21_V_per_m2": 9.51, "asymmetry": 0.0}}}, "ground_state": {"method": "r²SCAN+rVV10", "program": "dft", "energy_above_hull_meV_per_atom": 66, "magnetic_order": "none"}, "notes_on_the_results": {"notes": ["Among the atoms of Cl, Vzz lies along 2 different directions.", "By Löwdin's projections, Cl's p orbital along the axis of Vzz holds 1.63 electrons, and the two across it 1.87 each on average. These counts move charge from anions to cations, so they compare only between sites with like neighbours, and to about 0.03 electron. In our tests such counts followed large changes of a gradient, but not always those of about 10%."]}, "run_times": {"this_property": ["r²SCAN+rVV10 single point with electric field gradients (9 atoms, 144 k-points): 21 s on 4 vCPUs (Intel Xeon).", "r²SCAN+rVV10 single point (9 atoms, 144 k-points): 34 s on 4 vCPUs (Intel Xeon).", "Together these used 3.7 vCPU-minutes."]}}